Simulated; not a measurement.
{"formula": "Sr2CaRuO6", "space_group": "I4/m", "property": "relaxed structure and formation energy", "method": {"name": "r²SCAN", "program": "dft", "known_error": "On oxides and halides in our tests, it missed measured formation enthalpies by 0.07 eV per atom and volumes by 1% on average. Its competing phases and elements may have used any of our builds. Put on one zero, their energies agreed within 0.13 meV per atom in nine of ten, but about one magnetic run in fifty ended in another state."}, "notes": ["A learned potential took the relaxation's first steps, and DFT finished it. No distortion of lower symmetry was looked for, except any that an order of spins or orbitals brings, so the crystal may be unstable against one.", "The hull is built from a list of measured and predicted phases of these elements, in the same method. Most of those were relaxed by a learned potential and then loosely by DFT, which in a few left the potential's cell as it was.", "In our tests the cohesive energies of 22 transition metals missed by 0.4 eV per atom on average, and a compound carries its elements' errors in proportion.", "The states at the Fermi level are averaged over about 0.1 eV.", "A label such as O1 counts that element's sites, in the structure's order.", "The formation energy is relative to fcc Sr (ferromagnetic in r²SCAN, unlike the real metal; the moments lower that metal by about 8 meV per Sr atom), fcc Ca, hcp Ru and O₂ molecules.", "Without a U, r²SCAN can turn an insulating oxide or halide with moments into a metal.", "The calculation leaves out spin–orbit coupling, which is strong on Ru, and can change or remove the moments, and with them the order and any gap.", "r²SCAN can give a metal moments that are too large, or that the real one lacks, and can choose the wrong order."], "caution": "Some of these results are doubtful; see the notes after them.", "structure": {"cell": {"a": 5.668, "c": 8.423}, "sites": [["Sr", "4d", 0, 0.5, 0.25], ["Ca", "2a", 0, 0, 0], ["Ru", "2b", 0, 0, 0.5], ["O", "4e", 0, 0, 0.2678], ["O", "8h", 0.2075, 0.3388, 0]], "relaxed_in": "r²SCAN", "before_relaxation": {"source": "a calculated one from the Open Quantum Materials Database", "space_group": "I4/m", "cell": {"a": 5.679, "c": 8.349}, "sites": [["Sr", "4d", 0, 0.5, 0.25], ["Ca", "2a", 0, 0, 0], ["Ru", "2b", 0, 0, 0.5], ["O", "4e", 0, 0, 0.2666], ["O", "8h", 0.2037, 0.3366, 0]]}}, "values": {"formation_energy_eV_per_atom": -2.402, "energy_above_hull_meV_per_atom": 7, "cohesive_energy_eV_per_atom": 5.3, "band_gap_eV": 0.0, "states_at_fermi_level_per_eV_per_atom": 0.33, "unenhanced_sommerfeld_coefficient_mJ_per_K2_per_mol_of_atoms": 0.77, "density_g_per_cm3": 5.06, "volume_Å3_per_atom": 13.53, "magnetic_order": "antiferromagnetic", "kind_of_order_is_decided_in_this_method": false, "net_moment_μB_per_formula_unit": 0.0, "dimensions_of_bonding": 3, "is_polar": false, "nearest_neighbours_Å": {"Ru–O": 1.89, "Ca–O": 2.25, "Sr–O": 2.58}, "neighbours": {"Sr": "8 O (4 at 2.58 and 4 at 2.84 Å) [4 more O at 3.30 Å]", "Ca": "6 O (4 at 2.25 and 2 at 2.26 Å) [CaO₆ octahedron]", "Ru": "6 O (4 at 1.89 and 2 at 1.96 Å) [RuO₆ octahedron]", "O1": "1 Ru at 1.96 Å, 1 Ca at 2.26 Å and 4 Sr at 2.84 Å", "O2": "1 Ru at 1.89 Å, 1 Ca at 2.25 Å and 2 Sr at 2.58 Å"}, "shortest_distances_of_other_pairs_Å": {"Sr–Ca": 3.53, "Sr–Ru": 3.53}, "lowest_mixture_of_other_formulas": [{"formula": "Sr3CaRu2O9", "space_group": "P2_1/c", "share_of_atoms": 0.75, "formation_energy_eV_per_atom": -2.361, "structure_is_from": "the Materials Project"}, {"formula": "SrO2", "space_group": "C2/c", "share_of_atoms": 0.15, "formation_energy_eV_per_atom": -2.097, "structure_is_from": "OQMD"}, {"formula": "CaO", "space_group": "Fm-3m", "share_of_atoms": 0.1, "formation_energy_eV_per_atom": -3.219, "structure_is_from": "the Materials Project"}], "energy_above_that_mixture_meV_per_atom": 5}, "notes_on_the_results": {"notes": ["Through its 8 O, Sr shares edges with 6 Sr, 4 Ca and 4 Ru, and corners with 4 Sr. Through its 6 O, Ca shares edges with 8 Sr, and corners with 6 Ru. Through its 6 O, Ru shares edges with 8 Sr, and corners with 6 Ca.", "The crystal lies 7 meV per atom above another structure of this formula, one from Alexandria in space group P2_1/c. That structure has a formation energy of −2.409 eV per atom and 13.6 Å³ per atom, and is listed with 20 atoms in its primitive cell. On its own mesh of k-points, that structure's gap is zero in r²SCAN (a full calculation may find another magnetic order, and a gap that differs by about 1 eV).", "The SrO₂ in the mixture lies 9 meV per atom below a measured form, which is in space group I4/mmm (COD 1010114).", "The magnetic order is undecided, since the lowest states are too close to rank with confidence.", "The Ru ions lie on a symmetry axis and, by a rough count from the net moment, may have their d level partly filled. Uniform strains that split it led to no clearly lower state, but no run started from a Jahn–Teller distortion that alternates from ion to ion. So r²SCAN could have missed a gap that needs such a distortion, or an order of the orbitals or charges."]}, "run_times": {"relaxation_and_ground_state": ["The learned potential PET-MAD, first guess at the structure, which DFT may not use (10 atoms): 10 s on 4 vCPUs (AMD EPYC).", "r²SCAN single point, 10 runs: from 6 s (10 atoms, 5×5×5 k-mesh, light settings) to 12 s (20 atoms, 64 k-points, spin-polarised, light settings) on 4 vCPUs (AMD EPYC), summing to 89 s.", "r²SCAN single point, 9 runs (spin-polarised): from 7 s (20 atoms, 64 k-points, light settings) to 29 s (40 atoms, 64 k-points, light settings) on 16 vCPUs (AMD EPYC), summing to 1.9 min.", "r²SCAN relaxation, 3 runs (spin-polarised): from 12 s (10 atoms, 300 k-points, 6 steps) to 23 s (20 atoms, 150 k-points, 7 steps) on 16 vCPUs (AMD EPYC), summing to 50 s.", "r²SCAN single point with band energies (20 atoms, 360 k-points, bands at 120 k-points, spin-polarised): 43 s on 16 vCPUs (AMD EPYC).", "Together these used 62 vCPU-minutes."]}}